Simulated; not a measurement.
{"formula": "Lu2NS", "space_group": "P6_3/mmc", "property": "relaxed structure and formation energy", "method": {"name": "r²SCAN", "program": "dft", "known_error": "On compounds other than oxides and halides in our tests, it missed measured formation enthalpies by 0.06 eV per atom and volumes by 1.6% on average. Its competing phases and elements may have used any of our builds. Put on one zero, their energies agreed within 0.13 meV per atom in nine of ten, but about one magnetic run in fifty ended in another state."}, "notes": ["A learned potential took the relaxation's first steps, and DFT finished it. No distortion of lower symmetry was looked for, except any that an order of spins or orbitals brings, so the crystal may be unstable against one.", "The hull is built from a list of measured and predicted phases of these elements, in the same method. Most of those were relaxed by a learned potential and then loosely by DFT, which in a few left the potential's cell as it was.", "The states at the Fermi level are averaged over about 0.1 eV.", "The formation energy is relative to hcp Lu (ferromagnetic in r²SCAN, unlike the real metal; the moments lower that metal by about 25 meV per Lu atom), N₂ molecules and orthorhombic S₈.", "Our list of phases has no other structure of this formula, so none was compared."], "values": {"formation_energy_eV_per_atom": -2.052, "energy_above_hull_meV_per_atom": 16, "cohesive_energy_eV_per_atom": 6.15, "band_gap_eV": 0.0, "states_at_fermi_level_per_eV_per_atom": 0.33, "unenhanced_sommerfeld_coefficient_mJ_per_K2_per_mol_of_atoms": 0.78, "density_g_per_cm3": 10.12, "volume_Å3_per_atom": 16.24, "magnetic_order": "none", "dimensions_of_bonding": 3, "is_polar": false, "nearest_neighbours_Å": {"Lu–N": 2.38, "Lu–S": 2.71}, "neighbours": {"Lu": "3 N at 2.38 Å, 3 S at 2.71 Å and 10 Lu (3 at 3.22, 6 at 3.50 and 1 at 3.62 Å) [LuN₃S₃ octahedron, angles 80 to 95°]", "N": "6 Lu at 2.38 Å", "S": "6 Lu at 2.71 Å"}, "lowest_mixture_of_other_formulas": [{"formula": "Lu3N2S", "space_group": "P-3m1", "share_of_atoms": 0.75, "formation_energy_eV_per_atom": -2.069, "structure_is_from": "OQMD"}, {"formula": "LuS", "space_group": "Fm-3m", "share_of_atoms": 0.25, "formation_energy_eV_per_atom": -2.068, "structure_is_from": "the Materials Project"}], "energy_above_that_mixture_meV_per_atom": 16}, "structure": {"cell": {"a": 3.496, "c": 12.272}, "sites": [["Lu", "4f", "1/3", "2/3", 0.6024], ["N", "2a", 0, 0, 0], ["S", "2c", "1/3", "2/3", 0.25]], "relaxed_in": "r²SCAN", "before_relaxation": {"source": "a calculated one from the Open Quantum Materials Database", "space_group": "P6_3/mmc", "cell": {"a": 3.499, "c": 12.309}, "sites": [["Lu", "4f", "1/3", "2/3", 0.6023], ["N", "2a", 0, 0, 0], ["S", "2c", "1/3", "2/3", 0.25]]}}, "notes_on_the_results": {"notes": ["Through its 3 N and 3 S, Lu shares a face with 1 Lu, edges with 9 Lu, and corners with 9 Lu (Lu–N/S–Lu 136 to 180°).", "The relaxed crystal is itself among the listed phases, one from OQMD.", "No lower state came from starting with parallel spins."]}, "run_times": {"relaxation_and_ground_state": ["The learned potential PET-MAD, first guess at the structure, which DFT may not use (8 atoms): 7 s on 4 vCPUs (AMD EPYC).", "r²SCAN single point, 5 runs (8 atoms): from 6 s (300 k-points, light settings) to 13 s (300 k-points, spin-polarised, light settings) on 4 vCPUs, summing to 44 s.", "r²SCAN relaxation, 2 runs (8 atoms): 15 s (363 k-points, 6 steps) and 21 s (784 k-points, 4 steps) on 4 vCPUs (Intel Xeon).", "r²SCAN single point with band energies (8 atoms, 484 k-points, bands at 180 k-points): 42 s on 4 vCPUs (Intel Xeon Platinum 8259CL).", "Together these used 8.6 vCPU-minutes."]}}